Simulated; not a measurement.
{"formula": "Cu3WO6", "space_group": "Pa-3", "property": "vacancy", "of": {"defect": "Cu vacancy", "charge": 0}, "method": {"name": "r²SCAN supercell, relaxed in a fixed cell", "program": "dft", "known_error": "In 25 pure metals the vacancy's energy was 0.3 eV from the measured one on average and up to 1.1 eV off, and five vacancies other than O's in compounds with a gap were 0.2 to 1.1 eV too low; no alloy or metallic compound was checked, and of magnetic compounds only two oxides, whose O vacancies were 0.3 and 0.9 eV too high."}, "notes": ["It is in an antiferromagnetic supercell of 80 atoms that repeats every 9.8 Å.", "In the compound the chemical potential of Cu is at most its element's, and wherever it is lower, the vacancy costs less by as much.", "Only the neutral defect was calculated, though in a crystal with a gap a charged one may cost less.", "The values leave out spin–orbit coupling.", "The remaining notes are on the crystal's structure and ground state.", "r²SCAN can choose the wrong magnetic order, or give one to a crystal that really has none."], "caution": "Some of these results are doubtful; see the notes after them.", "structure": {"cell": {"a": 9.777}, "sites": [["Cu", "24d", 0.0969, 0.2481, 0.8602], ["W", "8c", 0.384, 0.384, 0.384], ["O", "24d", 0.0385, 0.1951, 0.5552], ["O", "24d", 0.09, 0.7193, 0.6965]], "relaxed_in": "r²SCAN", "starting_structure": "a measured one from the Crystallography Open Database"}, "values": {"formation_energy_with_its_atom_put_in_its_element_eV": 2.6, "the_same_with_no_atom_moved_eV": 3.77, "element_as": "fcc Cu (space group Fm-3m)", "change_of_net_moment_muB": 1.0}, "ground_state": {"method": "r²SCAN", "program": "dft", "energy_above_hull_meV_per_atom": 32, "magnetic_order": "antiferromagnetic"}, "notes_on_the_results": {"notes": ["Relaxing moves the nearest atoms: 5 O by 0.05 to 0.23 Å outwards.", "The crystal's gap in r²SCAN is 1.18 eV, and the vacancy leaves 4.0 empty states in it, about 0.5 eV above the valence band.", "Many real oxides, nitrides and halides trap a hole on one or two anions beside a cation's vacancy, and a functional without exact exchange tends to spread it. So such a vacancy's empty levels may lie much deeper in the gap, and nothing here shows that it is a shallow acceptor.", "A learned potential (PET-OMat) gave DFT its first guess, and found no other low minimum by pushing the atoms around this vacancy. Four further starting structures for DFT had a new bond between two of the vacancy's anions. Those gave no clearly lower form. Also relaxed: the same site from a starting structure with bonded anions, 1.76 eV higher (its largest move is O's 0.85 Å and its shortest new contact is O–O at 1.46 Å); the same site from a starting structure with bonded anions, 1.93 eV higher (its largest move is O's 0.93 Å and its shortest new contact is O–O at 1.51 Å); the same site from a starting structure with bonded anions, 2.83 eV higher (its largest move is O's 1.89 Å and its shortest new contact is O–O at 1.36 Å).", "The remaining notes are on the crystal's structure and ground state.", "Without a U, the gap in r²SCAN of a compound with moments on an open d shell can be several times too narrow."]}, "run_times": {"this_property": ["The learned potential PET-OMat, relaxations of a supercell with a vacancy (79 atoms, 1 defect position): 2.0 min on 16 vCPUs (AMD EPYC).", "r²SCAN relaxation in a fixed cell, 6 runs (2×2×2 k-mesh, spin-polarised): from 2.4 min (80 atoms, 6 steps) to 3.4 min (79 atoms, 9 steps) on 16 vCPUs, summing to 18 min.", "r²SCAN single point, 4 runs (spin-polarised): from 26 s (80 atoms, 2×2×2 k-mesh) to 3.1 min (79 atoms, 3×3×3 k-mesh) on 16 vCPUs (AMD EPYC), summing to 5.9 min.", "Together these used 6.9 vCPU-hours.", "Its runs, timed or not, include those on the perfect crystal, but not any shared ones behind its element's energy."]}}